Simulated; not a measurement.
{"formula": "Hf3ZrO8", "space_group": "P-1", "property": "point defect", "of": {"defect": "Cl on O's site", "site": ["O", "2i", 0.4289, 0.3458, 0.8335]}, "method": {"name": "r²SCAN supercell at one k-point, searched from several starting structures in PBEsol, corrected for its size, and set against HSE06's band edges", "program": "VASP 6.6.1, with our DFT code for the band edges and the permittivity, and pydefect 0.10.1 for the correction", "known_error": "Twenty donors' levels were 0.15 eV from measured ones on average, but the seven deeper than 0.1 eV were 0.4 off and the worst 1.4; formation energies were 0.5 eV off for Schottky and Frenkel pairs, nearly all in halides, and a like calculation of neutral oxygen vacancies was 0.8 eV off."}, "notes": ["The remaining notes are on the crystal's structure and ground state.", "The gap in r²SCAN is typically 20 to 30% too narrow, by our tests."], "caution": "Some of these results are doubtful; see the notes after them.", "values": {"host_band_gap_eV": 5.51, "stable_charges": [1, 0], "further_charges_may_be_stable": true, "transition_levels": [{"charges": "+1/0", "above_valence_band_eV": 4.61, "below_conduction_band_eV": 0.9, "kind": "electron localised at the defect"}], "formation_energy_with_fermi_level_at_valence_band_top_eV": {"+1": -1.64, "0": 2.97}, "formation_energy_with_fermi_level_in_mid_gap_eV": 1.12, "growth_for_these_energies": {"favours_the_defect": "most", "chemical_potentials_from_elements_at_0_K_eV": {"Cl": -2.32, "O": -4.99}, "in_equilibrium_with": ["solid HfO₂ from the Materials Project", "solid ZrCl₂ from the Materials Project"]}, "unpaired_electrons": {"+1": 0, "0": 1}, "capture_of_a_carrier": {"charge_before": 0, "captures": "hole", "zero_phonon_line_eV": 4.61, "relaxation_energy_eV": 0.82, "mean_phonon_energy_meV": 69, "huang_rhys_factor": 11.9, "classical_barrier_to_nonradiative_capture_eV": 4.36, "emission_peak_if_radiative_eV": 3.79, "emission_width_at_300_K_eV": 0.6}}, "structure": {"cell": {"a": 5.124, "b": 5.304, "c": 10.385, "alpha": 89.94, "beta": 89.92, "gamma": 80.54}, "sites": [["Hf", "2i", 0.2232, 0.2082, 0.4791], ["Hf", "2i", 0.2236, 0.2084, 0.9794], ["Hf", "2i", 0.2244, 0.7089, 0.7712], ["Zr", "2i", 0.224, 0.7088, 0.2711], ["O", "2i", 0.0497, 0.9791, 0.1281], ["O", "2i", 0.0504, 0.4769, 0.1206], ["O", "2i", 0.0526, 0.9777, 0.6284], ["O", "2i", 0.0536, 0.4797, 0.6207], ["O", "2i", 0.4289, 0.3458, 0.8335], ["O", "2i", 0.4303, 0.342, 0.3333], ["O", "2i", 0.4306, 0.844, 0.4175], ["O", "2i", 0.4314, 0.8451, 0.9164]], "relaxed_in": "r²SCAN", "starting_structure": "an ordered model of a disordered alloy, made by putting other elements into a structure from the Materials Project or the Crystallography Open Database and relaxing it with the learned potential PET-OMat"}, "ground_state": {"method": "r²SCAN", "program": "our DFT code", "energy_above_hull_meV_per_atom": 0, "magnetic_order": "none"}, "notes_on_the_results": {"notes": ["Charges from +1 to −1 were calculated, in a supercell of 96 atoms whose images lie 10.6 Å apart. There, at one mean-value k-point, away from Γ, VASP relaxed eleven defect structures with PBEsol, and then, with r²SCAN, the best at each charge that the defect held. A relaxation stops, often at its first step in the second functional, once it is predicted to gain under 4 meV more in the first or 8 meV in the second, and that gain is counted. One that runs out of steps may have up to 50 meV left. The size correction (after Kumagai and Oba) uses a static permittivity of 15 to 21 by axis. Of three sites it is on the one that is lowest at a charge of +1, by 0.50 and 0.63 eV in PBEsol. Its other charges were started only there, and on another site its levels may differ. Of the eight sites that O has, only three were calculated.", "Aligned by the mean electrostatic potential, HSE06's valence-band top lies 0.69 eV below r²SCAN's, and its conduction-band bottom 0.42 eV above r²SCAN's, whose gap is 4.40 eV with the supercell's settings. These values leave out spin–orbit coupling, which hardly changes the ground state's gap. Unless it is said below, a deep level stays put while those edges move, so its depth changes by that edge's shift.", "At the level (+1/0) the electron is localised on a single Zr (one with 1 Cl and 6 O neighbours). Its energy is taken from the orbital that it fills, in the distorted cell with that orbital empty, since r²SCAN would spread it out, and moves with the conduction-band bottom from r²SCAN to HSE06. It isn't known whether the defect can turn negative, since no starting structure put a second electron into the first one's distortion.", "At a charge of +1, it has 2 Hf at 2.39 to 2.56 Å, 1 Zr at 2.41 Å and 5 O at 2.61 to 2.78 Å, where O had 2 Hf at 2.04 to 2.14 Å, 1 Zr at 2.06 Å and 4 O at 2.53 to 2.94 Å, and lies 0.6 Å off the site. At a charge of 0 the defect has the localised electron. 60% of its orbital is on one Zr, with 10% on one Hf nearby. The Zr's 6 bonds to O, of 2.05 to 2.20 Å, change by between −0.02 and +0.10 Å, and its bond to Cl, of 2.41 Å, hardly changes.", "At a charge of 0 the defect can capture a hole from the valence-band top, which frees 4.61 eV. The atoms then move, by 1.8 amu^½ Å in mass-weighted distance, and give 0.82 eV to phonons, so the emission peaks at 3.79 eV. Of that relaxation, 0.27 eV is the correction for the cell's size, mostly for the ions' polarisation beyond it. The motion and its forces are only those within the cell. By the forces that set off that motion, the phonons' mean energy is 69 meV, and so the Huang–Rhys factor is 12. That makes the band 0.56 eV wide at half its height in the cold, and 0.60 eV at 300 K. The two states' parabolas cross 4.4 eV up, which is the classical barrier to capture without light. Any error in HSE06's gap passes into these energies. Stiff modes rule the phonons' mean energy, so the Huang–Rhys factor is a lower bound. The hole is taken from its band's edge, though by this method it first traps itself in this crystal, by 0.39 eV, which would lower the zero-phonon line by as much. In our tests in GaN, this method's emission peaks were 0.15 to 0.9 eV too low.", "At a charge of −1 the extra electrons spread widely from each of the search's usual starting structures that settled in PBEsol, whose conduction band lies too low. So four distorted starting structures were relaxed again at a k-point where that band lies 0.16 eV higher. None gave a settled structure with those electrons localised in the gap. A DX centre isn't ruled out.", "By this method an electron also traps itself in the perfect crystal, by 0.29 eV, so no more than the rest of its depth binds it to the defect.", "Cl₂ and O₂ are taken as no richer than at 1000 K and 1 bar, and all else is at 0 K. With the Fermi level less than 1.64 eV above the valence-band top its energy is below zero, so it would form until it had pushed the Fermi level back.", "Only the nearest neighbours are listed, so longer bonds may be left out. HSE06 often makes so wide a gap too narrow, by a few tenths of an eV or, in the widest, by over 2 eV, so levels may lie further from one edge or both than is given, and one just inside the true gap may be missed. The edges' error also passes into the formation energies of charged states, and of those with a shallow or localised carrier."]}, "run_times": {"this_property": ["Our DFT code, r²SCAN single point (24 atoms, 40 k-points): 18 s on 4 vCPUs (AMD EPYC).", "Our DFT code, HSE06 single point with band energies (24 atoms, 18 k-points, bands at 2 k-points): 1.8 min on 16 vCPUs (AMD EPYC).", "Our DFT code, r²SCAN single point with band energies (24 atoms, 72 k-points, bands at 4 k-points): 12 s on 16 vCPUs (AMD EPYC).", "Our DFT code, r²SCAN DFPT Γ-point phonons, permittivity and Born charges with their ground state (24 atoms, 40 k-points, further k-points of its own for the field's response): 94 s on 16 vCPUs (AMD EPYC).", "pydefect, finite-size charge corrections, 15 runs: 2 to 4 s each on 4 vCPUs (AMD EPYC), summing to 47 s.", "Its runs, timed or not, include those on the perfect crystal, and any on an element, but not those behind its hull of competing phases."]}}